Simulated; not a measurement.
{"formula": "LaEuIr2B2N2", "space_group": "P4mm", "property": "relaxed structure and formation energy", "method": {"name": "r²SCAN", "program": "dft", "known_error": "On compounds other than oxides and halides in our tests, it missed measured formation enthalpies by 0.06 eV per atom and volumes by 1.6% on average. Its competing phases and elements may have used any of our builds. Put on one zero, their energies agreed within 0.13 meV per atom in nine of ten, but about one magnetic run in fifty ended in another state."}, "notes": ["A learned potential took the relaxation's first steps, and DFT finished it. No distortion of lower symmetry was looked for, except any that an order of spins or orbitals brings, so the crystal may be unstable against one.", "The values with spin–orbit coupling rest on a further run, with no atom moved and the spins started along c. All the others leave it out.", "The hull is built from a list of measured and predicted phases of these elements, in the same method. Most of those were relaxed by a learned potential and then loosely by DFT, which in a few left the potential's cell as it was.", "In our tests the cohesive energies of 22 transition metals missed by 0.4 eV per atom on average, and a compound carries its elements' errors in proportion.", "The states at the Fermi level are averaged over about 0.1 eV.", "A label such as B1 counts that element's sites, in the structure's order.", "Our list of phases has no other structure of this formula, so none was compared.", "r²SCAN puts Eu's filled 4f levels too high, which narrows the gap of a compound of divalent Eu or closes it, and its volume can be 5% too small. It also binds trivalent Eu too weakly, by about 0.6 eV for each Eu atom beyond its usual error, in our test against measurement.", "r²SCAN can choose the wrong magnetic order in a metal."], "caution": "Some of these results are doubtful; see the notes after them.", "values": {"formation_energy_eV_per_atom": -1.156, "energy_above_hull_meV_per_atom": 0, "cohesive_energy_eV_per_atom": 6.45, "band_gap_eV": 0.0, "states_at_fermi_level_per_eV_per_atom": 0.59, "unenhanced_sommerfeld_coefficient_mJ_per_K2_per_mol_of_atoms": 1.39, "density_g_per_cm3": 10.78, "volume_Å3_per_atom": 13.95, "magnetic_order": "ferromagnetic", "kind_of_order_is_decided_in_this_method": false, "net_moment_μB_per_formula_unit": 6.7, "formation_energy_with_spin_orbit_eV_per_atom": -1.155, "band_gap_with_spin_orbit_eV": 0.0, "states_at_fermi_level_with_spin_orbit_per_eV_per_atom": 0.65, "dimensions_of_bonding": 3, "is_polar": true, "nearest_neighbours_Å": {"B–N": 1.46, "Ir–B": 2.23, "Eu–N": 2.47, "La–N": 2.48}, "neighbours": {"La": "5 N (1 at 2.48 and 4 at 2.70 Å), 5 B (4 at 3.05 and 1 at 3.70 Å), 4 Ir at 3.19 Å, 4 Eu at 3.71 Å and 4 La at 3.82 Å [1 more B at 3.94 Å]", "Eu": "5 N (1 at 2.47 and 4 at 2.70 Å), 5 B (4 at 3.04 and 1 at 3.69 Å), 4 Ir at 3.18 Å, 4 La at 3.71 Å and 4 Eu at 3.82 Å [1 more B at 3.95 Å]", "Ir": "4 B at 2.23 Å, 4 Ir at 2.70 Å, 2 Eu at 3.18 Å and 2 La at 3.19 Å [IrB₄ tetrahedron, angles 105 to 118°]", "B1 and B2": "1 N at 1.46 to 1.48 Å and 4 Ir at 2.23 Å", "N1": "1 B at 1.46 Å, 1 La at 2.48 Å and 4 Eu at 2.70 Å", "N2": "1 B at 1.48 Å, 1 Eu at 2.47 Å and 4 La at 2.70 Å"}, "lowest_mixture_of_other_formulas": [{"formula": "LaBN2", "space_group": "P-1", "share_of_atoms": 0.5, "formation_energy_eV_per_atom": -1.564, "structure_is_from": "the Materials Project"}, {"formula": "EuIr2B2", "space_group": "Fddd", "share_of_atoms": 0.312, "formation_energy_eV_per_atom": -0.786, "structure_is_from": "the Materials Project"}, {"formula": "EuIr2", "space_group": "Fd-3m", "share_of_atoms": 0.188, "formation_energy_eV_per_atom": -0.584, "structure_is_from": "the Materials Project"}], "energy_above_that_mixture_meV_per_atom": -19}, "structure": {"cell": {"a": 3.823, "c": 7.636}, "sites": [["La", "1a", 0, 0, 0], ["Eu", "1b", 0.5, 0.5, 0.3326], ["Ir", "2c", 0.5, 0, 0.6654], ["B", "1a", 0, 0, 0.5157], ["B", "1b", 0.5, 0.5, 0.8159], ["N", "1a", 0, 0, 0.3249], ["N", "1b", 0.5, 0.5, 0.0091]], "relaxed_in": "r²SCAN", "before_relaxation": {"source": "a calculated one from the Open Quantum Materials Database", "space_group": "P4mm", "cell": {"a": 3.817, "c": 7.674}, "sites": [["La", "1a", 0, 0, 0], ["Eu", "1b", 0.5, 0.5, 0.3307], ["Ir", "2c", 0.5, 0, 0.6606], ["B", "1a", 0, 0, 0.5049], ["B", "1b", 0.5, 0.5, 0.8138], ["N", "1a", 0, 0, 0.3182], ["N", "1b", 0.5, 0.5, 0.004]]}}, "notes_on_the_results": {"notes": ["Through its 5 N, La shares edges with 4 La and 4 Eu, and corners with 4 La (La–N–La 177°). Through its 5 N, Eu shares edges with 4 La and 4 Eu, and corners with 4 Eu (Eu–N–Eu 177°). That count leaves out Ir and B.", "The formation energy is relative to double hcp La, distorted bcc Eu (antiferromagnetic in r²SCAN), fcc Ir, α-rhombohedral B and N₂ molecules.", "The magnetic order is undecided, since the lowest states are too close to rank with confidence."]}, "run_times": {"relaxation_and_ground_state": ["The learned potential PET-OMat, first guess at the structure, which DFT may not use (8 atoms): 10 s on 4 vCPUs (AMD EPYC).", "r²SCAN single point, 7 runs (spin-polarised): from 12 s (8 atoms, 72 k-points) to 57 s (16 atoms, 196 k-points, light settings) on 4 vCPUs (AMD EPYC), summing to 3.9 min.", "r²SCAN single point (32 atoms, 100 k-points, spin-polarised, light settings): 72 s on 16 vCPUs (AMD EPYC).", "r²SCAN relaxation (8 atoms, 384 k-points, spin-polarised, 8 steps): 54 s on 16 vCPUs (AMD EPYC).", "r²SCAN single point, 4 runs (spin-polarised): from 9 s (8 atoms, 392 k-points, light settings) to 20 s (8 atoms, 800 k-points) on 4 vCPUs (AMD EPYC), summing to 55 s.", "r²SCAN single point, 3 runs (16 atoms, spin-polarised): from 8 s (150 k-points, light settings) to 21 s (400 k-points) on 16 vCPUs (AMD EPYC), summing to 39 s.", "r²SCAN single point with band energies (8 atoms, 800 k-points, bands at 175 k-points, spin-polarised): 11 s on 16 vCPUs (AMD EPYC).", "r²SCAN single point with density of states (8 atoms, 216 k-points, 1,728-point k-mesh for the density of states, spin-polarised): 19 s on 16 vCPUs (AMD EPYC).", "r²SCAN+SOC single point with density of states (8 atoms, 216 k-points, 1,728-point k-mesh for the density of states): 17 s on 16 vCPUs (AMD EPYC).", "Together these used 76 vCPU-minutes."]}}